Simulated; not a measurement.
{"formula": "LaGaO3", "space_group": "Pnma", "property": "point defect", "of": {"defect": "O vacancy", "site": ["O", "8d", 0.2262, 0.5371, 0.7267]}, "method": {"name": "r²SCAN supercell at one k-point, searched from several starting structures in PBEsol, corrected for its size, and set against HSE06's band edges", "program": "VASP 6.6.1, with our DFT code for the band edges and the permittivity, and pydefect 0.10.1 for the correction", "known_error": "Seven anion vacancies' levels were 0.6 eV from measured ones on average; formation energies were 0.5 eV off for Schottky and Frenkel pairs, nearly all in halides, and a like calculation of neutral oxygen vacancies was 0.8 eV off."}, "notes": ["Charges from +2 to −2 were calculated, in a supercell of 80 atoms whose images lie 11.0 Å apart. There, at one mean-value k-point, away from Γ, VASP relaxed twelve defect structures with PBEsol, and then, with r²SCAN, the best at each charge that the defect held. A relaxation stops, often at its first step in the second functional, once it is predicted to gain under 4 meV more in the first or 8 meV in the second, and that gain is counted. One that runs out of steps may have up to 50 meV left. The size correction (after Kumagai and Oba) uses a static permittivity of 25 to 31 by axis. Of two sites it is on the one that is lowest at a charge of +2, by 0.07 eV in PBEsol. Its other charges were started only there, and on another site its levels may differ.", "The remaining notes are on the crystal's structure and ground state.", "The gap in r²SCAN is typically 20 to 30% too narrow, by our tests."], "caution": "Some of these results are doubtful; see the notes after them.", "values": {"host_band_gap_eV": 5.42, "stable_charges": [2, 1, 0, -2], "further_charges_may_be_stable": true, "transition_levels": [{"charges": "+2/+1", "above_valence_band_eV": 3.27, "below_conduction_band_eV": 2.15}, {"charges": "+1/0", "above_valence_band_eV": 3.41, "below_conduction_band_eV": 2.01}, {"charges": "0/-2", "above_valence_band_eV": 5.17, "below_conduction_band_eV": 0.25}], "formation_energy_with_fermi_level_at_valence_band_top_eV": {"+2": -4.75, "+1": -1.48, "0": 1.93, "-1": 7.13, "-2": 12.27}, "formation_energy_with_fermi_level_in_mid_gap_eV": 0.67, "growth_for_these_energies": {"favours_the_defect": "most", "chemical_potentials_from_elements_at_0_K_eV": {"O": -3.67}, "in_equilibrium_with": ["elemental Ga", "solid La₄Ga₂O₉ from the Materials Project"]}, "opposite_growth": {"chemical_potentials_from_elements_at_0_K_eV": {"O": -1.1}, "in_equilibrium_with": ["O₂ gas at 1000 K and 1 bar"], "adds_to_formation_energy_eV": 2.57}, "unpaired_electrons": {"+2": 0, "+1": 1, "0": 0, "-2": 0}, "capture_of_a_carrier": {"charge_before": 1, "captures": "hole", "zero_phonon_line_eV": 3.27, "relaxation_energy_eV": 1.02, "mean_phonon_energy_meV": 49, "huang_rhys_factor": 20.8, "classical_barrier_to_nonradiative_capture_eV": 1.23, "emission_peak_if_radiative_eV": 2.24, "emission_width_at_300_K_eV": 0.61}}, "structure": {"cell": {"a": 5.501, "b": 7.782, "c": 5.523}, "sites": [["La", "4c", 0.0203, 0.25, 0.4947], ["Ga", "4a", 0, 0, 0], ["O", "4c", -0.0086, 0.25, 0.9307], ["O", "8d", 0.2262, 0.5371, 0.7267]], "relaxed_in": "r²SCAN", "starting_structure": "a measured one from the Crystallography Open Database"}, "ground_state": {"method": "r²SCAN", "program": "our DFT code", "energy_above_hull_meV_per_atom": 0, "magnetic_order": "none"}, "notes_on_the_results": {"notes": ["Aligned by the mean electrostatic potential, HSE06's valence-band top lies 0.76 eV below r²SCAN's, and its conduction-band bottom 0.27 eV above r²SCAN's, whose gap is 4.38 eV with the supercell's settings. Unless it is said below, a deep level stays put while those edges move, so its depth changes by that edge's shift.", "The level (0/−2) takes more than one electron at once, but there the charge −1 lies 0.02 eV higher, so near that a negative U isn't shown.", "At a charge of +2, its 2 nearest Ga (at first 1.98 Å away) move about 0.15 Å outwards. At a charge of +1, with one unpaired electron and 62% of the atoms' spin on two Ga, two La and four O, its 2 nearest Ga (at first 1.98 Å away) move about 0.05 Å outwards. At a charge of 0, its 2 nearest Ga (at first 1.98 Å away) move about 0.15 Å inwards. At a charge of −2, its 2 nearest Ga (at first 1.98 Å away) move about 0.25 Å inwards.", "At a charge of +1 the defect can capture a hole from the valence-band top, which frees 3.27 eV. The atoms then move, by 2.6 amu^½ Å in mass-weighted distance, and give 1.02 eV to phonons, so the emission peaks at 2.24 eV. Of that relaxation, 0.32 eV is the correction for the cell's size, mostly for the ions' polarisation beyond it. The motion and its forces are only those within the cell. By the forces that set off that motion, the phonons' mean energy is 49 meV, and so the Huang–Rhys factor is 21. That makes the band 0.53 eV wide at half its height in the cold, and 0.61 eV at 300 K. The two states' parabolas cross 1.2 eV up, which is the classical barrier to capture without light. Any error in HSE06's gap passes into these energies. Stiff modes rule the phonons' mean energy, so the Huang–Rhys factor is a lower bound. The hole is taken from its band's edge, though by this method it first traps itself in this crystal, by 0.43 eV, which would lower the zero-phonon line by as much. In our tests in GaN, this method's emission peaks were 0.15 to 0.9 eV too low.", "That near the conduction-band bottom, and at so high a charge, (0/−2) may not lie in the gap at all, given the error of the correction for the cell's size.", "O₂ is taken as no richer than at 1000 K and 1 bar, and all else is at 0 K. With the Fermi level less than 2.37 eV above the valence-band top its energy is below zero, so it would form until it had pushed the Fermi level back.", "The level (0/−2) lies inside r²SCAN's own conduction band, and would leave the gap if it moved with that edge to HSE06's. The charge +1 is stable by only 0.07 eV, which is within this method's error, so it may not be stable at all. HSE06 often makes so wide a gap too narrow, by a few tenths of an eV or, in the widest, by over 2 eV, so levels may lie further from one edge or both than is given, and one just inside the true gap may be missed. The edges' error also passes into the formation energies of charged states, and of those with a shallow or localised carrier."]}, "run_times": {"this_property": ["Our DFT code, r²SCAN single point (20 atoms, 36 k-points): 8 s on 4 vCPUs (AMD EPYC).", "Our DFT code, HSE06 single point with band energies (20 atoms, 24 k-points, bands at 4 k-points): 86 s on 16 vCPUs (AMD EPYC).", "Our DFT code, r²SCAN single point with band energies (20 atoms, 72 k-points, bands at 4 k-points): 15 s on 4 vCPUs (AMD EPYC).", "Our DFT code, r²SCAN DFPT Γ-point phonons, permittivity and Born charges with their ground state (20 atoms, 36 k-points, further k-points of its own for the field's response): 46 s on 16 vCPUs (AMD EPYC).", "pydefect, finite-size charge corrections, 16 runs: 2 to 4 s each on 4 vCPUs (AMD EPYC), summing to 42 s.", "Its runs, timed or not, include those on the perfect crystal, and any on an element, but not those behind its hull of competing phases."]}}